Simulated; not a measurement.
{"formula": "Tl2Ca2USe6", "space_group": "C2/m", "property": "orbital make-up of the electronic states", "method": {"name": "r²SCAN+rVV10, with Löwdin's projections of the states", "program": "our DFT code", "known_error": "In our tests on 61 crystals, our DFT code and VASP agreed within 0.05 eV on a centre and 1 point on a share nine times in ten, but another choice of orbitals often changes a share by 10 to 60% of itself, and typically moves a centre by 0.1 eV, or by 0.3 for an early metal's d and 0.7 for a metal's p."}, "notes": ["Our DFT code projects the states on free atoms' orbitals, made orthogonal by Löwdin's method, and our own script averages over energy, so counts and shares are approximate.", "A shell's centre is the mean energy of the middle 80% of its filled states, over all its element's atoms, and its marks are the means around their 10% and 90% points. Its count includes its share of the bonds, so a formally empty shell has one too.", "Energies are from the valence-band top, and states are counted down to −12 eV, or −17 for Tl 6s, Tl 6p, U 6d and Se 4p. A shell may have gaps between its marks, so its centre is a mean and needn't be a level. Weight in a distant band can pull a mark far out, and the centre too.", "In reality the 5f states of U are much changed by spin–orbit coupling and by correlation, which are left out, so their figures are only a rough guide.", "The shares of the highest filled and the lowest empty state are means over any states that are degenerate with them. Those within 0.3 eV can differ, since a flatter band nearby can outweigh that state.", "The rest of the states lies in shells that aren't named, such as most elements' outer s, or in no orbital, as between the atoms. Most metals' empty p shells aren't projected on, so their neighbours' counts and shares take in part of that weight.", "The empty d shell of Ca is projected on for the shares, and not for the counts.", "The d shells of Ca and U are wide enough to take in part of the neighbours' states, so their weight in the filled states can be too high.", "These states are calculated without spin–orbit coupling, which would split Se 4p and Tl 6p.", "The remaining notes are on the crystal's structure and ground state.", "Without spin–orbit coupling, a narrow gap in r²SCAN+rVV10 of a compound of Sb, Te, Hg or Tl can be too wide as well as too narrow.", "With spin–orbit coupling a gap in r²SCAN+rVV10 is usually too narrow, so it needn't be nearer the real one than the gap without."], "structure": {"cell": {"a": 7.194, "b": 12.397, "c": 7.924, "beta": 108.33}, "sites": [["Tl", "4g", 0, 0.1719, 0], ["Ca", "4h", 0, 0.3329, 0.5], ["U", "2c", 0, 0, 0.5], ["Se", "4i", 0.2333, 0, 0.2902], ["Se", "8j", 0.2255, 0.1529, 0.7073]], "relaxed_in": "r²SCAN+rVV10", "starting_structure": "a calculated one from the Alexandria database"}, "values": {"filled_shells": {"Tl 6s": {"electrons_per_atom": 1.9, "centre_eV": -3.86, "lower_mark_eV": -5.1, "upper_mark_eV": -0.4}, "Tl 6p": {"electrons_per_atom": 1.0, "centre_eV": null, "lower_mark_eV": null, "upper_mark_eV": -1.0}, "U 6d": {"electrons_per_atom": 2.9, "centre_eV": null, "lower_mark_eV": null, "upper_mark_eV": -1.2}, "U 5f": {"electrons_per_atom": 2.8, "centre_eV": -0.88, "lower_mark_eV": -1.8, "upper_mark_eV": -0.2}, "Se 4p": {"electrons_per_atom": 4.6, "centre_eV": -1.51, "lower_mark_eV": -3.0, "upper_mark_eV": -0.5}}, "shares_within_0.3_eV_of_the_valence_band_top_percent": {"Se 4p": 58, "U 5f": 21, "Tl 6s": 14, "Ca 3d": 3, "U 6d": 2, "Tl 6p": 1, "the rest": 2}, "shares_within_0.3_eV_of_the_conduction_band_bottom_percent": {"U 5f": 98, "Ca 3d": 1}, "shares_of_the_highest_filled_state_percent": {"U 5f": 47, "Se 4p": 32, "Tl 6s": 16, "Ca 3d": 1, "Tl 6p": 1, "the rest": 2}, "shares_of_the_lowest_empty_state_percent": {"U 5f": 98, "Ca 3d": 1}}, "ground_state": {"method": "r²SCAN+rVV10", "program": "our DFT code", "energy_above_hull_meV_per_atom": 76, "magnetic_order": "none"}, "notes_on_the_results": {"notes": ["Part of Tl 6p lies far down, among the s bands, which pull its lower mark down to −11.7 eV, and can pull its centre too, which comes out at −3.71 eV, so neither is given as a value.", "Part of U 6d lies far down, among the s bands, which pull its lower mark down to −11.9 eV, and can pull its centre too, which comes out at −3.76 eV, so neither is given as a value."]}, "run_times": {"this_property": ["Our DFT code, r²SCAN+rVV10 single point with density of states, 2 runs (11 atoms, 100 k-points, 800-point k-mesh for the density of states): 74 to 85 s each on 16 vCPUs (Intel Xeon).", "Of these, the runs added for the analysis of the shells (methods run: r²SCAN+rVV10) used 20 vCPU-minutes.", "Of these, the runs added for the analysis of the band edges (methods run: r²SCAN+rVV10) used 23 vCPU-minutes.", "A calculation may also rest on runs that weren't added for it."]}}